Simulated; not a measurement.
{"formula": "La2Pd4AgGe3", "space_group": "P-4m2", "property": "electric field gradients and quadrupole couplings", "method": {"name": "r²SCAN", "program": "our DFT code", "known_error": "In our tests on 74 crystals, 83 quadrupole couplings of various elements lay typically 10% from the measured ones, and within 25% four times in five, though small ones can be far off."}, "notes": ["The gradients are for atoms at rest. Vzz is the tensor's principal value of largest size. A coupling is the size of eQVzz/h, for the isotope's tabulated quadrupole moment Q (Stone, IAEA, INDC(NDS)-0833, 2021). A site's number counts its element's sites in the structure's order."], "caution": "Some of these results are doubtful; see the notes after them.", "values": {"sites": {"La": {"Vzz_1e21_V_per_m2": -3.54, "asymmetry": 0.42, "Vzz_axis": "at right angles to c", "isotope": "139La", "quadrupole_coupling_size_MHz": 17.6, "highest_NQR_line_MHz": 3.71}, "Pd1": {"Vzz_1e21_V_per_m2": 2.75, "asymmetry": 0.0, "isotope": "105Pd", "quadrupole_coupling_size_MHz": 43.8, "highest_NQR_line_MHz": 13.2}, "Pd2": {"Vzz_1e21_V_per_m2": 3.08, "asymmetry": 0.0, "isotope": "105Pd", "quadrupole_coupling_size_MHz": 49.2, "highest_NQR_line_MHz": 14.8}, "Pd3": {"Vzz_1e21_V_per_m2": 7.01, "asymmetry": 0.29, "isotope": "105Pd", "quadrupole_coupling_size_MHz": 112, "highest_NQR_line_MHz": 33.0}, "Ag": {"Vzz_1e21_V_per_m2": 7.43, "asymmetry": 0.0}, "Ge1": {"Vzz_1e21_V_per_m2": -3.47, "asymmetry": 0.0, "isotope": "73Ge", "quadrupole_coupling_size_MHz": 16.5, "highest_NQR_line_MHz": 2.74}, "Ge2": {"Vzz_1e21_V_per_m2": 1.26, "asymmetry": 0.9, "isotope": "73Ge", "quadrupole_coupling_size_MHz": 5.96, "highest_NQR_line_MHz": 0.924}}}, "structure": {"cell": {"a": 4.393, "c": 10.277}, "sites": [["La", "2g", 0, 0.5, 0.252], ["Pd", "1a", 0, 0, 0], ["Pd", "1b", 0.5, 0.5, 0], ["Pd", "2g", 0, 0.5, 0.6395], ["Ag", "1c", 0.5, 0.5, 0.5], ["Ge", "1d", 0, 0, 0.5], ["Ge", "2g", 0, 0.5, 0.8766]], "relaxed_in": "r²SCAN", "starting_structure": "a calculated one from the Alexandria database"}, "ground_state": {"method": "r²SCAN", "program": "our DFT code", "energy_above_hull_meV_per_atom": 33, "magnetic_order": "none"}, "notes_on_the_results": {"notes": ["The gradient at Pd1, Pd2 and Pd3 is what is left of large parts that cancel. In our repeats of gradients over 0.3 × 10²¹ V/m² that passed our other checks, our DFT code's and VASP's sizes differed by over a quarter at 3 of 36 sites of Pd and 12 of 55 of Pt.", "At Pd1, Pd2, Pd3, Ag, Ge1 and Ge2, a coarser mesh of k-points may change the gradient by up to a quarter, or by 0.04 × 10²¹ V/m² where it is small.", "Where the asymmetry is near 1, Vzz's sign and axis say little."]}, "run_times": {"this_property": ["Our DFT code, r²SCAN single point with electric field gradients, 2 runs (10 atoms): 26 s (968 k-points) and 34 s (1,960 k-points) on 16 vCPUs (AMD EPYC)."]}}